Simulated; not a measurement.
{"material": "amorphous Zr₀.₇Sr₀.₃O₁.₂₄N₀.₃₁ on GaN", "family": "amorphous insulators on GaN and silicon carbide", "design": {"channel": "GaN", "host": "Zr", "guest": "Sr", "share": 0.3, "nitrogen": 0.2}, "what": "one cell of amorphous Zr₀.₇Sr₀.₃O₁.₂₄N₀.₃₁", "formula": "Sr12Zr28N12O50", "method": "Quenched from the melt with the learned potential PET-MAD, which also gave the vibrations, and relaxed with its cell in r²SCAN (our DFT code). The gap with vibrations is from one snapshot, so its difference from the gap at rest is noisy. A gap is at Γ. It passes over one filled level for every 20 anions, and up to as many empty ones that are spread over fewer than ten atoms. The optical permittivity is from r²SCAN in VASP.", "check_against_measurements": {"summary": "Barriers for holes were compared with 18 photoemission values from three groups, mostly of simple oxides on GaN. A change of insulator within one group's values was 0.63 eV off, against 1.03 eV for predicting no change, but among the metal oxides alone it was hardly better than predicting no change. Barriers for electrons failed the same check (1.6 eV off, no better than no change), and oxynitrides, the interface's own dipole and the other properties are unchecked.", "properties": {"barrier for holes": {"bar": "missed, with an error in a change of 0.63 eV, where 0.5 was allowed and predicting no change gives 1.03", "least_change_taken_as_resolved": "0.65 eV"}}, "failed": {"barrier for electrons": "an error in a change of 1.63 eV, against a bar of 0.50 and 1.60 for predicting no change"}}, "caveats": ["The hybrid's gaps of these glasses can miss those of real films by about 2 eV either way. Silica's is 9.9 eV against a measured 8.9 (Afanas'ev and Stesmans, 2000), and MgO's barriers on GaN are 2.3 eV for holes and 0.1 for electrons, against a measured 1.2 and 2.8 (Supardan and colleagues, 2019)."], "caution": "Some of these results are doubtful; see the notes after them.", "quench_ps": 13.8, "partly_crystallised": false, "density_g_cm3": 4.721, "optical_permittivity_zz": 4.396, "gap_ev": {"r2scan": 3.371, "hse06": 4.184, "dielectric_dependent_pbe0": 4.75, "dielectric_dependent_pbe0_with_vibrations": 4.498}, "cations": {"Sr": {"anions_around": 6.083, "median_bond_angstrom": 2.588}, "Zr": {"anions_around": 5.393, "median_bond_angstrom": 2.099}}, "largest_force_left_ev_angstrom": 0.051, "structure_from_learned_potential": {"lattice_angstrom": [[11.715, 0.0, 0.0], [0.0, 11.715, 0.0], [0.0, 0.0, 11.715]], "sites_fractional": [["O", 0.0088, 0.1676, 0.0602], ["Sr", 0.4213, 0.997, 0.7722], ["Zr", 0.2878, 0.9906, 0.27], ["Sr", 0.3884, 0.1721, 0.0637], ["O", 0.4733, 0.9724, 0.9673], ["O", 0.7756, 0.8617, 0.552], ["O", 0.9304, 0.5518, 0.6835], ["Sr", 0.9206, 0.5811, 0.2137], ["Sr", 0.4122, 0.3178, 0.4244], ["Zr", 0.9988, 0.1236, 0.8633], ["O", 0.6303, 0.9648, 0.1886], ["N", 0.9319, 0.461, 0.9002], ["Zr", 0.9237, 0.333, 0.0211], ["Zr", 0.8266, 0.807, 0.0284], ["O", 0.9046, 0.7989, 0.7493], ["O", 0.5195, 0.4396, 0.3057], ["O", 0.59, 0.2158, 0.1631], ["O", 0.9847, 0.1016, 0.4716], ["Zr", 0.6118, 0.5482, 0.4121], ["O", 0.067, 0.3966, 0.5642], ["Zr", 0.3731, 0.8613, 0.0454], ["Sr", 0.9285, 0.7204, 0.5494], ["O", 0.4283, 0.8773, 0.5863], ["O", 0.0253, 0.3973, 0.1487], ["N", 0.0815, 0.9795, 0.9211], ["Zr", 0.8018, 0.9392, 0.716], ["O", 0.8681, 0.313, 0.4116], ["Zr", 0.7993, 0.168, 0.4692], ["O", 0.2595, 0.9981, 0.0902], ["Zr", 0.2396, 0.6334, 0.829], ["N", 0.3984, 0.1597, 0.6032], ["O", 0.5821, 0.684, 0.6354], ["Zr", 0.8787, 0.4414, 0.5232], ["N", 0.841, 0.2132, 0.8935], ["O", 0.5931, 0.1499, 0.8105], ["N", 0.4105, 0.107, 0.3213], ["O", 0.3085, 0.5067, 0.9308], ["Zr", 0.4686, 0.5569, 0.6833], ["O", 0.569, 0.7136, 0.3717], ["O", 0.3137, 0.7267, 0.9577], ["N", 0.9616, 0.0276, 0.7259], ["Zr", 0.2567, 0.3537, 0.8715], ["Zr", 0.9282, 0.6391, 0.8514], ["O", 0.7674, 0.6722, 0.9025], ["Zr", 0.2007, 0.4368, 0.181], ["O", 0.7494, 0.7553, 0.1712], ["Sr", 0.0231, 0.2268, 0.2896], ["O", 0.9119, 0.9309, 0.1148], ["O", 0.5574, 0.4576, 0.057], ["Sr", 0.6724, 0.0755, 0.9999], ["O", 0.2419, 0.3195, 0.0413], ["N", 0.2089, 0.37, 0.3415], ["Zr", 0.7426, 0.2269, 0.7492], ["N", 0.3323, 0.6617, 0.6892], ["O", 0.1546, 0.4781, 0.786], ["O", 0.626, 0.3567, 0.7304], ["O", 0.0911, 0.8492, 0.5879], ["N", 0.1112, 0.027, 0.2694], ["O", 0.7271, 0.504, 0.2842], ["Zr", 0.0735, 0.9534, 0.4303], ["O", 0.6324, 0.2159, 0.4289], ["O", 0.1049, 0.2557, 0.8008], ["O", 0.9832, 0.8266, 0.3776], ["O", 0.3653, 0.2134, 0.8605], ["O", 0.3419, 0.5391, 0.1572], ["Zr", 0.6347, 0.3896, 0.1896], ["Zr", 0.2634, 0.8013, 0.5875], ["Zr", 0.571, 0.8036, 0.2114], ["Zr", 0.0705, 0.8858, 0.7705], ["N", 0.5193, 0.7376, 0.063], ["O", 0.2446, 0.8877, 0.7399], ["Sr", 0.5956, 0.7706, 0.8522], ["Zr", 0.5954, 0.1023, 0.3008], ["O", 0.6209, 0.914, 0.7061], ["Sr", 0.1327, 0.1973, 0.5928], ["O", 0.2174, 0.6506, 0.4845], ["Sr", 0.816, 0.9005, 0.305], ["O", 0.4894, 0.4882, 0.5239], ["O", 0.757, 0.1025, 0.6286], ["Sr", 0.3269, 0.6724, 0.3099], ["Zr", 0.4402, 0.5829, 0.0212], ["O", 0.7828, 0.0941, 0.3213], ["Zr", 0.0659, 0.0086, 0.0945], ["N", 0.2585, 0.9401, 0.4464], ["O", 0.955, 0.7004, 0.0177], ["O", 0.378, 0.4009, 0.7361], ["O", 0.8693, 0.3171, 0.6552], ["O", 0.7804, 0.3785, 0.0868], ["O", 0.9669, 0.5501, 0.422], ["Zr", 0.4743, 0.2581, 0.73], ["O", 0.5192, 0.5784, 0.8535], ["O", 0.7428, 0.5375, 0.5205], ["O", 0.0888, 0.7118, 0.8218], ["Zr", 0.6026, 0.8331, 0.5564], ["Zr", 0.0031, 0.4061, 0.7491], ["Sr", 0.6928, 0.474, 0.9011], ["N", 0.3921, 0.8527, 0.222], ["O", 0.1364, 0.5756, 0.2658], ["Zr", 0.1345, 0.5083, 0.4337], ["O", 0.5764, 0.9692, 0.4333], ["O", 0.761, 0.9151, 0.8999], ["Zr", 0.415, 0.0279, 0.4893]]}, "structure_after_r2scan": {"lattice_angstrom": [[11.709, -0.183, -0.065], [-0.183, 11.701, -0.018], [-0.065, -0.018, 11.746]], "sites_fractional": [["O", 0.0063, 0.1674, 0.06], ["Sr", 0.4274, 0.9969, 0.7731], ["Zr", 0.2898, 0.9891, 0.2704], ["Sr", 0.3911, 0.1725, 0.0627], ["O", 0.4748, 0.9786, 0.971], ["O", 0.7755, 0.862, 0.5522], ["O", 0.9301, 0.5501, 0.6814], ["Sr", 0.9251, 0.5852, 0.214], ["Sr", 0.407, 0.3162, 0.4252], ["Zr", 0.9965, 0.1216, 0.863], ["O", 0.6354, 0.9663, 0.1926], ["N", 0.9267, 0.4598, 0.8955], ["Zr", 0.9205, 0.3335, 0.0177], ["Zr", 0.827, 0.8045, 0.0253], ["O", 0.9043, 0.7973, 0.7484], ["O", 0.5225, 0.4314, 0.308], ["O", 0.5913, 0.2145, 0.1669], ["O", 0.988, 0.0981, 0.4716], ["Zr", 0.6117, 0.5479, 0.411], ["O", 0.0647, 0.3971, 0.5642], ["Zr", 0.3743, 0.8629, 0.0461], ["Sr", 0.9228, 0.719, 0.5482], ["O", 0.4286, 0.8771, 0.587], ["O", 0.0253, 0.3985, 0.1447], ["N", 0.0817, 0.9804, 0.9212], ["Zr", 0.8045, 0.9376, 0.7155], ["O", 0.8724, 0.3126, 0.408], ["Zr", 0.8053, 0.1683, 0.4759], ["O", 0.2618, 0.9974, 0.0912], ["Zr", 0.2374, 0.6328, 0.8303], ["N", 0.3966, 0.1602, 0.6036], ["O", 0.5809, 0.6853, 0.6366], ["Zr", 0.8773, 0.4415, 0.5191], ["N", 0.8398, 0.2091, 0.8893], ["O", 0.5882, 0.1521, 0.8129], ["N", 0.4123, 0.1075, 0.3256], ["O", 0.3034, 0.5075, 0.9347], ["Zr", 0.4634, 0.5591, 0.6818], ["O", 0.57, 0.7131, 0.3701], ["O", 0.3137, 0.7267, 0.9592], ["N", 0.9679, 0.027, 0.7234], ["Zr", 0.2534, 0.3526, 0.874], ["Zr", 0.9268, 0.6375, 0.8502], ["O", 0.7665, 0.6705, 0.8997], ["Zr", 0.2012, 0.4374, 0.182], ["O", 0.7497, 0.7566, 0.1687], ["Sr", 0.0206, 0.2246, 0.2876], ["O", 0.913, 0.9314, 0.1119], ["O", 0.5544, 0.4598, 0.0594], ["Sr", 0.6739, 0.0734, 0.0012], ["O", 0.2435, 0.3183, 0.0439], ["N", 0.2065, 0.3698, 0.3414], ["Zr", 0.7374, 0.2256, 0.7483], ["N", 0.331, 0.6643, 0.6921], ["O", 0.1517, 0.4769, 0.7879], ["O", 0.6243, 0.3573, 0.7305], ["O", 0.091, 0.8488, 0.5868], ["N", 0.1124, 0.0252, 0.2699], ["O", 0.7278, 0.5086, 0.2823], ["Zr", 0.0745, 0.95, 0.4293], ["O", 0.6398, 0.2133, 0.4362], ["O", 0.1013, 0.2568, 0.8013], ["O", 0.9821, 0.8211, 0.3759], ["O", 0.3626, 0.2166, 0.8625], ["O", 0.345, 0.5427, 0.1606], ["Zr", 0.6357, 0.3907, 0.1887], ["Zr", 0.2619, 0.8016, 0.5878], ["Zr", 0.5731, 0.8051, 0.2106], ["Zr", 0.0729, 0.8858, 0.7713], ["N", 0.5212, 0.7421, 0.0597], ["O", 0.246, 0.891, 0.7396], ["Sr", 0.5959, 0.7688, 0.8491], ["Zr", 0.6007, 0.1038, 0.305], ["O", 0.6231, 0.9141, 0.7059], ["Sr", 0.1315, 0.1961, 0.5967], ["O", 0.2199, 0.6513, 0.4856], ["Sr", 0.823, 0.905, 0.2981], ["O", 0.4836, 0.4926, 0.5216], ["O", 0.7576, 0.0991, 0.633], ["Sr", 0.3319, 0.6736, 0.3153], ["Zr", 0.4393, 0.584, 0.022], ["O", 0.7855, 0.0958, 0.3258], ["Zr", 0.0672, 0.0116, 0.0932], ["N", 0.2605, 0.9349, 0.4439], ["O", 0.9542, 0.6988, 0.0174], ["O", 0.3725, 0.4015, 0.7356], ["O", 0.8629, 0.3135, 0.6466], ["O", 0.7782, 0.3766, 0.0833], ["O", 0.9687, 0.551, 0.4214], ["Zr", 0.4701, 0.2617, 0.7321], ["O", 0.5153, 0.5767, 0.8535], ["O", 0.7441, 0.5396, 0.5179], ["O", 0.0886, 0.7117, 0.8231], ["Zr", 0.602, 0.8343, 0.5551], ["Zr", 0.9997, 0.4054, 0.7452], ["Sr", 0.687, 0.4735, 0.9023], ["N", 0.3943, 0.8529, 0.2217], ["O", 0.139, 0.5756, 0.2668], ["Zr", 0.1346, 0.5081, 0.433], ["O", 0.5758, 0.9702, 0.4351], ["O", 0.7639, 0.9154, 0.8985], ["Zr", 0.4169, 0.0278, 0.4904]]}, "notes_on_the_results": {"known_limit": "Against 12 measured cases on GaN and SiC, ten of this method's conduction edges were within about 0.8 eV, as often high as low. MgO's was about 3 eV too low, and that of an oxide of Al and Ti 1.5 eV too high. So a change in the barrier for electrons between insulators was no better than predicting none. "}, "run_times": ["r²SCAN and HSE06 on the channel's crystal in our DFT code (4 atoms): 11 s on 16 vCPUs (Intel Xeon).", "melt, quench and vibrations of the glass with PET-MAD, 6 runs (102 atoms): 1,899 to 3,246 s each on 4 vCPUs (AMD EPYC).", "r²SCAN relaxation of the glass in our DFT code, 6 runs (102 atoms): 180 to 456 s each on 16 vCPUs (AMD EPYC, Intel Xeon).", "levels of the glass in our DFT code, once with HSE06 and twice with dielectric-dependent PBE0, 6 runs (102 atoms): 220 to 467 s each on 16 vCPUs (AMD EPYC, Intel Xeon).", "melt and quench of the insulator on the channel with PET-MAD, 10 runs (278 atoms): 698 to 2,138 s each on 16 vCPUs (AMD EPYC, Intel Xeon).", "r²SCAN relaxation of the stack in our DFT code, 10 runs (368 atoms): 412 to 1,129 s each on 16 vCPUs (AMD EPYC, Intel Xeon)."]}